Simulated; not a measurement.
{"formula": "Mo6Fe3PtN2", "space_group": "P2_1", "property": "electric field gradients and quadrupole couplings", "method": {"name": "r²SCAN", "program": "dft", "known_error": "In our tests on 74 crystals, none a known magnet or with a U, 83 quadrupole couplings lay typically 10% from the measured ones, but small ones can be far off, and in four salts with nearly degenerate d orbitals Fe's Mössbauer splittings were mostly 1.6 to 3 times too large."}, "notes": ["The gradients are for atoms at rest. Vzz is the tensor's principal value of largest size. A coupling is the size of eQVzz/h, for the isotope's tabulated quadrupole moment Q (Stone, IAEA, INDC(NDS)-0833, 2021). A site's number counts its element's sites in the structure's order.", "Spin–orbit coupling is left out, which can move the gradients at and beside Pt. In our tests it moved some heavy elements' by next to nothing, and Bi's in Bi₂Se₃ by over half.", "The gradients are those of the magnetic state, whose order, uneven filling of the orbitals or slight distortion can give a site a gradient or an asymmetry that the structure's symmetry forbids. Where it makes a site's atoms differ, the largest is given. An NQR line leaves out the hyperfine field of that order, which would split it.", "The remaining notes are on the crystal's structure and ground state.", "r²SCAN can give a metal moments that are too large, or that the real one lacks, and can choose the wrong order."], "caution": "Some of these results are doubtful; see the notes after them.", "structure": {"cell": {"a": 6.733, "b": 6.742, "c": 6.753, "beta": 89.37}, "sites": [["Mo", "2a", 0.0485, 0, 0.4602], ["Mo", "2a", 0.1284, 0.6725, 0.2001], ["Mo", "2a", 0.2109, 0.4276, 0.8664], ["Mo", "2a", 0.292, 0.3283, 0.3763], ["Mo", "2a", 0.3861, 0.0882, 0.7014], ["Mo", "2a", 0.451, 0.7534, 0.954], ["Fe", "2a", 0.0786, 0.8058, 0.8101], ["Fe", "2a", 0.3192, 0.6988, 0.5658], ["Fe", "2a", 0.4346, 0.9498, 0.324], ["Pt", "2a", 0.1832, 0.0624, 0.0653], ["N", "2a", 0.1253, 0.2489, 0.6284], ["N", "2a", 0.373, 0.4992, 0.1209]], "relaxed_in": "r²SCAN", "starting_structure": "a calculated one from the Materials Project"}, "values": {"sites": {"Mo1": {"Vzz_1e21_V_per_m2": 7.55, "asymmetry": 0.16, "isotope": "95Mo", "quadrupole_coupling_size_MHz": 4.02, "highest_NQR_line_MHz": 1.2}, "Mo2": {"Vzz_1e21_V_per_m2": 7.86, "asymmetry": 0.31, "isotope": "95Mo", "quadrupole_coupling_size_MHz": 4.18, "highest_NQR_line_MHz": 1.23}, "Mo3": {"Vzz_1e21_V_per_m2": 8.32, "asymmetry": 0.26, "isotope": "95Mo", "quadrupole_coupling_size_MHz": 4.43, "highest_NQR_line_MHz": 1.31}, "Mo4": {"Vzz_1e21_V_per_m2": 7.31, "asymmetry": 0.04, "isotope": "95Mo", "quadrupole_coupling_size_MHz": 3.89, "highest_NQR_line_MHz": 1.17}, "Mo5": {"Vzz_1e21_V_per_m2": 7.04, "asymmetry": 0.16, "isotope": "95Mo", "quadrupole_coupling_size_MHz": 3.75, "highest_NQR_line_MHz": 1.12}, "Mo6": {"Vzz_1e21_V_per_m2": 7.37, "asymmetry": 0.42, "isotope": "95Mo", "quadrupole_coupling_size_MHz": 3.92, "highest_NQR_line_MHz": 1.14}, "Fe1": {"Vzz_1e21_V_per_m2": -1.4, "asymmetry": 0.86}, "Fe2": {"Vzz_1e21_V_per_m2": 3.24, "asymmetry": 0.61}, "Fe3": {"Vzz_1e21_V_per_m2": -1.31, "asymmetry": 0.38}, "Pt": {"Vzz_1e21_V_per_m2": null}, "N1": {"Vzz_1e21_V_per_m2": 0.47, "asymmetry": 0.34, "Vzz_axis": "towards a neighbouring Mo", "isotope": "14N", "quadrupole_coupling_size_MHz": 0.231, "highest_NQR_line_MHz": 0.192}, "N2": {"Vzz_1e21_V_per_m2": 0.36, "asymmetry": 0.85, "Vzz_axis": "at 89° to its shortest bond (to Mo)", "isotope": "14N", "quadrupole_coupling_size_MHz": 0.178, "highest_NQR_line_MHz": 0.171}}}, "ground_state": {"method": "r²SCAN", "program": "dft", "energy_above_hull_meV_per_atom": 27, "magnetic_order": "ferromagnetic"}, "notes_on_the_results": {"notes": ["In 10²¹ V/m², Vzz comes out as −1.98 (asymmetry 0.63) at Pt. That isn't given as a value, since it's what is left of large parts that cancel, on which our codes have disagreed.", "By Löwdin's projections, N1's p orbital along the axis of Vzz holds 1.37 electrons, and the two across it 1.38 each on average; N2's p orbital along the axis of Vzz holds 1.37 electrons, and the two across it 1.38 each on average. These counts move charge from anions to cations, so they compare only between sites with like neighbours, and to about 0.03 electron. In our tests an imbalance of under 0.2 electron followed the gradient poorly.", "At Mo1, Mo2, Mo3, Mo4, Mo5, Mo6, Fe1, Fe2 and Fe3, a coarser mesh of k-points may change the gradient by up to a quarter, or by 0.04 × 10²¹ V/m² where it is small.", "Where the asymmetry is near 1, Vzz's sign and axis say little."]}, "run_times": {"this_property": ["r²SCAN single point with electric field gradients, 2 runs (24 atoms, spin-polarised): 3.5 min (288 k-points) and 16 min (588 k-points) on 16 vCPUs.", "r²SCAN single point (24 atoms, 288 k-points, spin-polarised): 3.4 min on 16 vCPUs (AMD EPYC).", "Together these used 6.0 vCPU-hours."]}}